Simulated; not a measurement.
{"material": "amorphous SiO₂/largely crystalline HfO₂ with an oxide layer of 75% Al and 25% Pb", "family": "dipole layers between amorphous silica and largely crystalline hafnia", "design": {"dopant": "Pb", "codopant": "Al", "share": 75}, "added_cations_1e14_per_cm2": {"Al": 5.44, "Pb": 1.81}, "method": "Learned potentials made this structure. NEP89 quenched the two films, and PET-MAD relaxed them, and then, with every mass set to 25 u, melted the middle of the stack at 5000 K, held it at 3200 K for 4.5 ps, cooled it to 1400 K in 9 ps and then to 100 K, and relaxed it. r²SCAN at 500 eV (PAW, Γ point, dipole correction) then relaxed it for up to 12 steps, towards 0.12 eV/Å. Atoms tagged 0 stayed where the potentials put them, and those tagged 2 moved as one body. The undoped stacks' and crystalline oxides' values were calculated beforehand in the DFT code, with the same PAW files. A threshold shift is the vacuum step of a blank, which is the same stack with a layer of HfO₂, less this stack's.", "check_against_measurements": "This method missed its check: for six elements, differences between mean shifts were 0.32 V off, where 0.25 was allowed and predicting no change gives 0.44. That supports a large change's direction, and not its size. The other quantities are unchecked. Measured with Al alone, in other stacks: +40 mV for each 10¹⁴/cm² (Suarez-Segovia et al., IEEE Electron Device Letters), and +0.12 V for 0.56 nm of its oxide (Zheng et al., IEEE Transactions on Electron Devices, 2022). No measured shift was compared for Pb.", "limits": "There is no silicon channel, gate metal or fixed charge, and the layer was put at the interface by hand. The potentials have no explicit long-range electrostatics. PET-MAD's energies favour large dipoles more than r²SCAN's do, so it probably exaggerates differences between layers. The slab's free faces can set its gap. The melt's height is fixed by an assumed volume for each oxide, which the added thickness mostly repeats.", "note": "This is one small glass. Its step scatters from glass to glass by 0.6 to 1.2 V, depending on the layer, so only the mean of many is a prediction. A state's shares are as the DFT code divides it among the atoms, and another division would give other shares.", "zero_of_the_shifts": "The blank only adds HfO₂ to HfO₂, which should shift nothing, yet its vacuum step lies 0.26 ± 0.05 V from that of the stack with no layer, for an unknown cause. So the zero of these shifts is unsure by about that much, and those from the blank were mostly more negative than the measured ones. This layer's mean shift is negative from the blank and positive from the stack with no layer, so the calculation doesn't show which way it moves a threshold.", "threshold_shift_of_all_cells_V": {"mean": -0.208, "standard_error": 0.081, "cells": 128, "mean_from_the_stack_with_no_layer": 0.057}, "r2SCAN": {"vacuum_step_hafnia_less_silica_eV": 0.047, "slab_gap_eV": 4.15, "highest_filled_state_shares": {"O": 0.95, "Si": 0.0, "Hf": 0.04, "Al": 0.0, "Pb": 0.0}, "lowest_empty_state_shares": {"O": 0.66, "Si": 0.23, "Hf": 0.01, "Al": 0.01, "Pb": 0.1}, "threshold_shift_V": -1.54, "largest_force_left_eV_per_angstrom": 1.445, "dopants": {"Al": {"effective_coordination_number": 4.06, "oxygen_bond_angstrom": 1.781, "share_of_its_oxygens_on_Si": 0.12, "share_of_its_oxygens_on_Hf": 0.62}, "Pb": {"effective_coordination_number": 4.07, "oxygen_bond_angstrom": 2.43, "share_of_its_oxygens_on_Si": 0.22, "share_of_its_oxygens_on_Hf": 0.67}}, "Si_O_Si_bridges": 48, "oxygens_on_one_Si": 1, "O_O_bonds": 0}, "HSE06_on_that_structure": {"vacuum_step_hafnia_less_silica_eV": -0.015, "slab_gap_eV": 5.021}, "structure_from_the_learned_potentials": {"cell_angstrom": [10.5, 10.5, 29.0], "elements": "O Si Si O O Si Si O O Si O O Si O O O O O Si O O O O O O O O O Si O O Si O O O Si Si O O O Si O O O Si O O Si O O Si Si Si O Si O O O O Si O O Si Si Si O Si Si O O O O Hf Hf O Hf Hf O O O Hf Hf O O O O O O O O O O Hf O O O Hf Hf Hf O O O O O O Hf O Hf O O O O O O O O O Hf Hf Hf O O O Hf O O O Hf O O Hf Hf Hf O O Hf O O Hf O O Hf O Hf O Al O Pb O Al Al O O Pb O O O Al Al O Al O O", "tags": "1000101111101001001100001010101011101111000010000101110001101010001001101211121122121222121222211212211122211212112222212111111212112122221111221111111111111111111", "positions_angstrom": [[10.293, 0.075, 10.067], [2.773, 7.508, 6.173], [5.548, 6.995, 6.977], [3.584, 1.217, 7.918], [2.598, 1.323, 10.26], [3.217, 6.475, 8.683], [10.376, 4.964, 10.671], [2.869, 2.778, 12.372], [4.454, 10.041, 10.035], [4.672, 9.713, 11.64], [8.237, 2.531, 9.302], [2.497, 7.604, 7.772], [2.475, 1.267, 11.873], [8.548, 8.969, 6.015], [0.393, 4.509, 6.751], [9.219, 6.171, 16.458], [6.854, 7.806, 7.489], [10.115, 5.268, 9.114], [3.974, 0.997, 9.444], [4.508, 8.113, 11.951], [9.142, 8.653, 8.585], [6.147, 5.694, 6.215], [2.276, 0.732, 5.785], [8.913, 0.657, 7.552], [1.344, 4.314, 10.931], [10.33, 0.14, 5.407], [0.963, 0.847, 12.299], [8.212, 4.478, 7.458], [10.231, 10.489, 11.686], [4.796, 1.503, 5.635], [9.188, 4.016, 11.235], [2.027, 4.667, 6.705], [3.069, 6.692, 10.261], [10.255, 8.931, 12.179], [5.15, 2.049, 9.857], [0.05, 9.358, 9.005], [5.316, 3.658, 9.632], [3.547, 0.147, 12.413], [6.153, 10.211, 12.085], [1.969, 7.73, 12.314], [6.69, 4.342, 6.916], [7.545, 0.778, 5.291], [4.416, 7.71, 6.02], [2.776, 3.269, 6.295], [7.354, 0.597, 11.469], [5.593, 3.934, 8.058], [2.401, 5.958, 5.737], [9.656, 5.201, 7.567], [9.346, 6.672, 6.956], [7.223, 2.194, 11.705], [8.824, 0.057, 6.02], [2.848, 4.157, 11.5], [0.61, 7.763, 11.452], [0.844, 8.264, 9.924], [1.202, 10.078, 6.113], [2.55, 5.073, 8.193], [4.798, 6.534, 8.337], [10.343, 6.357, 11.496], [3.961, 4.212, 10.326], [6.364, 1.635, 6.048], [6.602, 4.285, 10.411], [6.475, 1.238, 7.631], [7.856, 3.293, 10.694], [3.366, 1.736, 6.402], [7.773, 1.135, 8.614], [0.888, 9.844, 7.703], [3.313, 7.02, 11.824], [8.456, 7.984, 7.281], [6.737, 3.186, 5.803], [10.04, 9.866, 15.866], [7.457, 0.184, 9.893], [1.851, 8.677, 5.519], [4.506, 3.403, 19.552], [4.59, 2.215, 23.283], [8.255, 4.32, 18.031], [8.261, 3.148, 19.625], [0.906, 8.708, 19.59], [2.839, 1.066, 23.707], [2.844, 9.098, 16.064], [3.26, 5.454, 12.513], [2.837, 10.132, 22.18], [6.343, 10.13, 22.178], [3.716, 6.76, 14.914], [4.59, 3.468, 21.701], [0.941, 9.904, 17.997], [6.342, 8.758, 23.648], [9.84, 8.757, 23.659], [8.101, 8.72, 21.696], [6.357, 10.046, 19.997], [2.838, 6.319, 23.708], [6.218, 7.538, 19.939], [4.59, 0.743, 21.892], [9.838, 4.877, 22.184], [8.089, 5.995, 21.888], [6.341, 1.066, 23.706], [2.913, 2.254, 19.14], [8.098, 8.564, 19.617], [4.59, 7.465, 23.28], [4.635, 8.04, 16.108], [1.082, 8.719, 21.696], [8.092, 3.47, 21.699], [7.992, 6.906, 18.44], [0.897, 7.314, 17.926], [6.407, 2.189, 19.376], [1.089, 0.746, 21.891], [2.836, 4.878, 22.186], [4.588, 5.992, 21.893], [1.264, 3.307, 19.504], [6.294, 4.723, 20.056], [6.341, 3.507, 23.654], [0.801, 4.401, 17.847], [8.092, 0.746, 21.888], [0.308, 7.429, 14.764], [9.843, 4.599, 20.07], [1.089, 3.468, 21.704], [2.836, 8.758, 23.648], [6.34, 6.317, 23.707], [8.092, 2.213, 23.281], [6.34, 4.879, 22.183], [6.126, 6.122, 18.489], [4.591, 8.718, 21.696], [9.958, 2.088, 19.256], [2.819, 9.431, 20.033], [9.957, 0.668, 17.512], [6.887, 4.199, 15.728], [9.822, 9.885, 20.095], [8.178, 1.788, 17.127], [8.091, 7.465, 23.279], [9.866, 7.375, 19.911], [9.836, 3.505, 23.658], [1.011, 8.55, 16.327], [6.518, 0.664, 18.027], [1.086, 7.466, 23.28], [2.858, 4.6, 20.085], [9.837, 6.314, 23.708], [9.84, 10.127, 22.181], [9.84, 1.062, 23.709], [1.087, 5.994, 21.892], [4.685, 8.83, 19.491], [3.976, 3.856, 15.156], [6.315, 6.763, 16.374], [9.819, 5.957, 18.423], [2.84, 3.508, 23.659], [1.089, 2.212, 23.286], [4.962, 4.402, 17.844], [10.109, 5.758, 14.944], [5.468, 1.881, 16.692], [3.942, 0.608, 15.42], [0.693, 1.947, 16.646], [8.27, 3.4, 16.478], [5.259, 3.594, 16.271], [8.152, 9.909, 18.047], [8.5, 6.155, 14.111], [8.778, 8.575, 14.37], [1.329, 4.87, 15.03], [5.03, 9.829, 17.748], [8.767, 0.358, 12.24], [7.592, 5.871, 15.596], [3.054, 5.212, 14.697], [9.615, 3.876, 15.463], [0.694, 3.62, 16.232], [4.436, 7.29, 18.157], [5.392, 9.472, 15.03]]}, "structure_after_r2SCAN": {"cell_angstrom": [10.5, 10.5, 29.0], "elements": "O Si Si O O Si Si O O Si O O Si O O O O O Si O O O O O O O O O Si O O Si O O O Si Si O O O Si O O O Si O O Si O O Si Si Si O Si O O O O Si O O Si Si Si O Si Si O O O O Hf Hf O Hf Hf O O O Hf Hf O O O O O O O O O O Hf O O O Hf Hf Hf O O O O O O Hf O Hf O O O O O O O O O Hf Hf Hf O O O Hf O O O Hf O O Hf Hf Hf O O Hf O O Hf O O Hf O Hf O Al O Pb O Al Al O O Pb O O O Al Al O Al O O", "tags": "1000101111101001001100001010101011101111000010000101110001101010001001101211121122121222121222211212211122211212112222212111111212112122221111221111111111111111111", "positions_angstrom": [[10.283, 0.075, 10.052], [2.773, 7.508, 6.173], [5.548, 6.995, 6.977], [3.584, 1.217, 7.918], [2.581, 1.203, 10.214], [3.217, 6.475, 8.683], [10.365, 4.886, 10.64], [2.812, 2.649, 12.278], [4.51, 10.001, 9.945], [4.719, 9.647, 11.544], [8.194, 2.544, 9.298], [2.497, 7.604, 7.772], [2.466, 1.124, 11.827], [8.548, 8.969, 6.015], [0.393, 4.509, 6.751], [9.038, 6.138, 15.964], [6.854, 7.806, 7.489], [10.115, 5.268, 9.114], [3.989, 0.95, 9.429], [4.623, 8.069, 11.772], [9.142, 8.653, 8.585], [6.147, 5.694, 6.215], [2.276, 0.732, 5.785], [8.913, 0.657, 7.552], [1.224, 4.024, 10.742], [10.33, 0.14, 5.407], [0.974, 0.702, 12.303], [8.212, 4.478, 7.458], [10.212, 10.414, 11.667], [4.796, 1.503, 5.635], [9.121, 4.042, 11.231], [2.027, 4.667, 6.705], [3.128, 6.644, 10.298], [10.177, 8.834, 12.061], [5.169, 1.998, 9.848], [0.05, 9.358, 9.005], [5.282, 3.606, 9.611], [3.575, 0.044, 12.338], [6.167, 10.201, 12.046], [2.027, 7.834, 12.218], [6.69, 4.342, 6.916], [7.545, 0.778, 5.291], [4.416, 7.71, 6.02], [2.776, 3.269, 6.295], [7.364, 0.589, 11.46], [5.593, 3.934, 8.058], [2.401, 5.958, 5.737], [9.656, 5.201, 7.567], [9.346, 6.672, 6.956], [7.228, 2.177, 11.716], [8.824, 0.057, 6.02], [2.721, 3.962, 11.31], [0.669, 7.723, 11.396], [0.851, 8.232, 9.862], [1.202, 10.078, 6.113], [2.55, 5.073, 8.193], [4.798, 6.534, 8.337], [10.529, 6.245, 11.494], [3.867, 4.083, 10.195], [6.364, 1.635, 6.048], [6.527, 4.255, 10.429], [6.475, 1.238, 7.631], [7.804, 3.296, 10.703], [3.366, 1.736, 6.402], [7.773, 1.135, 8.614], [0.888, 9.844, 7.703], [3.388, 6.962, 11.983], [8.456, 7.984, 7.281], [6.737, 3.186, 5.803], [9.891, 9.928, 15.495], [7.487, 0.18, 9.884], [1.851, 8.677, 5.519], [4.43, 3.503, 19.118], [4.491, 2.33, 22.821], [8.12, 4.398, 17.592], [8.194, 3.217, 19.187], [0.797, 8.752, 19.136], [2.74, 1.181, 23.245], [2.742, 8.749, 15.474], [2.978, 5.237, 12.326], [2.738, 10.247, 21.718], [6.244, 10.246, 21.716], [3.794, 6.674, 13.894], [4.491, 3.583, 21.239], [0.97, 9.949, 17.528], [6.243, 8.873, 23.186], [9.741, 8.872, 23.197], [8.002, 8.835, 21.234], [6.257, 10.117, 19.546], [2.739, 6.434, 23.246], [6.091, 7.61, 19.449], [4.491, 0.858, 21.43], [9.738, 4.992, 21.722], [7.99, 6.111, 21.426], [6.242, 1.181, 23.244], [2.84, 2.348, 18.738], [7.968, 8.631, 19.163], [4.49, 7.58, 22.818], [4.535, 7.839, 15.438], [0.983, 8.834, 21.234], [7.993, 3.585, 21.237], [7.872, 7.028, 17.916], [0.708, 7.369, 17.47], [6.313, 2.294, 18.997], [0.99, 0.862, 21.429], [2.737, 4.994, 21.724], [4.489, 6.108, 21.431], [1.2, 3.416, 19.073], [6.166, 4.854, 19.6], [6.242, 3.622, 23.192], [0.682, 4.488, 17.421], [7.993, 0.861, 21.426], [0.14, 7.42, 14.419], [9.713, 4.702, 19.611], [0.99, 3.583, 21.242], [2.736, 8.874, 23.186], [6.241, 6.433, 23.245], [7.993, 2.328, 22.82], [6.241, 4.994, 21.721], [6.047, 6.2, 18.006], [4.492, 8.833, 21.234], [9.915, 2.18, 18.894], [2.712, 9.456, 19.575], [9.895, 0.695, 17.233], [6.846, 4.114, 15.229], [9.746, 9.996, 19.554], [8.144, 1.878, 16.869], [7.992, 7.58, 22.817], [9.718, 7.449, 19.47], [9.736, 3.62, 23.196], [0.858, 8.586, 15.893], [6.434, 0.765, 17.671], [0.987, 7.581, 22.819], [2.775, 4.73, 19.609], [9.738, 6.429, 23.246], [9.741, 10.242, 21.72], [9.74, 1.177, 23.247], [0.988, 6.109, 21.43], [4.567, 8.922, 19.018], [3.929, 3.923, 14.77], [6.181, 6.63, 15.788], [9.668, 6.026, 17.968], [2.74, 3.623, 23.197], [0.99, 2.327, 22.824], [4.914, 4.467, 17.389], [9.996, 5.724, 14.482], [5.463, 1.949, 16.28], [3.836, 0.508, 15.384], [0.612, 1.985, 16.322], [8.228, 3.419, 16.067], [5.219, 3.635, 15.837], [8.006, 9.95, 17.593], [8.423, 6.061, 13.58], [8.558, 8.565, 14.141], [1.263, 4.896, 14.64], [4.748, 10.152, 17.428], [8.768, 0.324, 12.248], [7.486, 5.783, 15.024], [2.947, 5.122, 14.124], [9.573, 3.869, 15.043], [0.629, 3.643, 15.849], [4.425, 7.438, 17.545], [5.348, 9.382, 14.77]]}, "run_times": ["melt and quench of 2 cells with the learned potential PET-MAD, 64 runs (163 atoms): 2,264 to 5,360 s each on 4 vCPUs (AMD EPYC, Intel Xeon).", "r²SCAN relaxation, 128 runs (163 atoms): 98 to 851 s each on 16 vCPUs (AMD EPYC, Intel Xeon).", "HSE06 single point, 4 runs (163 atoms): 408 to 839 s each on 16 vCPUs (AMD EPYC, Intel Xeon)."]}